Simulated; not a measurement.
{"step": "Sc(Me-amd)Cp2* + H* → ScCp2* + HMe-amd*", "covered_by": "H*, 14 in the cell, or 6.9 a nm²", "abbreviations": {"HMe-amd": "N,N'-dimethylacetamidine, C4H10N2", "Me-amd": "N,N'-dimethylacetamidinate, C4H9N2", "Cp": "cyclopentadienyl, C5H5"}, "face": "Al₃Sc(111)", "about": "Part of a network of reactions for the thermal atomic layer deposition of Al3Sc on itself. The slab was cut from the crystal at rev-vdW-DF2's lattice (a = 4.094 Å), and is 7.3 Å thick, with its lowest 50% of atoms held and Al and Sc outermost. In rev-vdW-DF2 it had the lowest surface energy of 9 endings of 5 low-index faces that aren't polar, each in its smallest cell, at chemical potentials midway between those of the film's equilibria with its two neighbouring solids. In rev-vdW-DF2's tests of this slab with Cl, CO and an adatom, a finer k-mesh than the energies' moved an energy of adsorption by up to 0.03 eV (2.3%), a wider cell (where the site was the same) by 0.04 eV (2.8%), and more held layers by 0.11 eV (7.6%), where the percentages are of those energies' mean size.", "method": "Plane-wave PAW DFT in our DFT code. rev-vdW-DF2 made the structures and vibrations, from starts that learned potentials proposed, and r²SCAN+rVV10, optB88-vdW and RPBE are single points on those structures. optB88-vdW is close kin to rev-vdW-DF2, so their agreement shows little. RPBE has no dispersion, so it binds large fragments too weakly, to the slab and to each other. A star marks what is adsorbed. Energies are electronic, with no zero-point energy unless they say so. PET-MAD ran with D3 dispersion. The slab is Al84Sc28, with its lowest 56 atoms held, in a cell of 2.03 nm² by 27.5 Å, with a dipole correction. Its k-mesh is 2×2 shifted for structures and 2×2 shifted for energies, which are extrapolated from a Gaussian smearing of 0.2 eV. Each energy had a search for lower electronic states. rev-vdW-DF2's also tested for a magnet, and the other methods have spin only where it found one. In a bond or a structure the slab's atoms are marked (s) and the layer's (l), and z is from the slab's highest atom under the layer alone. Atoms count as bonded within 1.22 times the sum of their covalent radii plus 0.1 Å, and hollows of different stacking aren't told apart. Wavenumbers are with the slab held still, so by the reduced mass the stretch of a bond to one of its atoms is too low, by up to about half where that atom is much the lighter. The layer is held still too, so the stretch of a heavy atom's bond to one of its light atoms can be several times too low. The layer's copies are spectators, and whatever the equation names is added to them. Every structure has that same count, which stay whole on the slab but are arranged anew, and its energy is taken against the layer alone, as its own search arranged it, which needn't be the lowest way. What is added can squeeze the spectators into the rest of a small cell, which can cost more than on a wide face at this coverage. Only a metal atom that is added, bare or in a complex, may bond to spectators, and not if one of its ligands is their like. Any other bond to one counts as another species, and so as another step. Whether such a layer would form, or last at a process's temperature, isn't tested here. Each reactant and product is at its lowest found, in a cell of its own with the whole layer. But Sc(Me-amd)Cp2* was sought by landing the free molecule, so a lower form may lie behind a barrier. A path may pass through such a form, and the values still count from the given one.", "the_layer_alone_in_rev-vdW-DF2": {"copies_by_their_bonds": {"H to 2 Al and 1 Sc": 14}}, "search": "The learned potential PET-MAD began 64 scans, tried tops in 96 further arrangements of the spectators, and refined the lowest. DFT tried 1 of its lowest paths, and a lower one may exist. Moves between sites, of the spectators too, are taken to be faster than the step.", "known_errors": ["Against 15 barriers of small molecules on Ru, Rh, Ir and NiAl, derived from measurements (three are those of functionals that match molecular beams, one of them RPBE), the mean absolute error was 0.41 eV (46% of the mean size) in rev-vdW-DF2, 0.50 (55%) in r²SCAN+rVV10, 0.35 (39%) in optB88-vdW and 0.16 (18%) in RPBE. On average rev-vdW-DF2 put the 7 from the gas 0.56 eV (77%) too low, the 5 splittings on the surface 0.29 eV (31%) too low and the 3 recombinations 0.28 eV (22%) too high. In rev-vdW-DF2, 29 differences between them of over 0.2 eV (0.87 on average) were 58% off, and 86% had the right sign. So rev-vdW-DF2 missed our pass mark (0.2 eV and 25%, with differences under 50% off and 85% right in sign). RPBE met it. Trends between faces are barely tested. No measured case had a halogen, a precursor or a large ligand, or was on Mo or a silicide.", "In all 26 whole reactions that were checked against tabulated enthalpies (of metal halides, carbonyls and RuO₄), all four methods put the way from the gaseous precursor to the film too far uphill, by a mean 1.6 to 1.9 eV a molecule (47% to 57% of the mean size). Their spread doesn't show this error, and how it's shared among the steps is unknown.", "That check is of clean faces. Among spectators only two values were checked, water's binding among O on Ru and CO's barrier to burning among O on Rh (with 0.44 of a layer, against the measured 0.5), and the mean absolute error was 0.18 eV (20% of the mean size) in rev-vdW-DF2, 0.33 (37%) in r²SCAN+rVV10, 0.18 (21%) in optB88-vdW and 0.27 (30%) in RPBE. These are too few for a pass.", "A lower arrangement may exist. A fragment that is no step's reactant has seldom had such a start.", "Of 161 random states and tops on covered faces, a search twice as long from another seed found one lower by over 0.1 eV for 29 (18%), by 1.12 eV at most, and only a higher one for 25. It found one for 1 of the 2 that had none.", "In 14 random cases with no spin in the narrower cells, VASP's r²SCAN+rVV10 gave the saddles' heights over their two ends within 0.008 eV of this program's on average (1.0% of their mean size), and 0.04 eV at worst."], "outcome": "On the lowest proposed path DFT couldn't converge this step's saddle, so the barrier is only an estimate, which may be too high or too low. The top is no stationary point: DFT relaxed it with its reacting coordinates held where PET-MAD's path was highest, and with springs on any other bond within the adsorbate that was about to part. Its distances from the slab were held too, as a first relaxation slid away from that point or was otherwise unsound. ", "in_rev-vdW-DF2": {"apart": {"Sc(Me-amd)Cp2*": "C to 1 Sc", "H*": "H to 2 Al and 1 Sc"}, "at_the_top": {"bonds_to_the_slab_Å": {"N12–Al(s)": [2.12], "C17–Sc(s)": [2.71], "H18–Sc(s)": [2.21]}, "own_bonds_Å": {"C2–N6": 1.45, "N6–C7": 1.34, "C7–C8": 1.51, "C7–N12": 1.33, "N12–C13": 1.46, "Sc1–C17": 2.39, "Sc1–C19": 2.42, "C17–C19": 1.43, "Sc1–C21": 2.47, "C19–C21": 1.42, "Sc1–C23": 2.47, "C21–C23": 1.42, "Sc1–C25": 2.41, "C17–C25": 1.43, "C23–C25": 1.41, "Sc1–C27": 2.43, "Sc1–C29": 2.42, "C27–C29": 1.42, "Sc1–C31": 2.42, "C29–C31": 1.42, "Sc1–C33": 2.42, "C31–C33": 1.42, "Sc1–C35": 2.43, "C27–C35": 1.43, "C33–C35": 1.43}, "bader_charge_e": -0.08, "bader_charges_e": {"Sc1": 1.52, "C2": 0.35, "N6": -1.16, "C7": 1.01, "C8": 0.01, "N12": -1.3, "C13": 0.28, "C17": -0.27, "C19": -0.18, "C21": -0.14, "C23": -0.13, "C25": -0.18, "C27": -0.17, "C29": -0.14, "C31": -0.14, "C33": -0.17, "C35": -0.18}, "work_function_eV": {"the_layer_alone": 4.2, "with_it": 3.0}, "moment_of_the_cell_μB": 0.66, "wavenumbers_cm-1": "13 34 38 47 48 57 63 71 82 87 94 111 113 128 136 145 175 205 213 244 250 274 286 292 323 343 359 408 479 503 538 572 586 594 601 608 734 747 752 768 781 781 811 821 825 828 830 850 868 876 931 952 968 991 996 1000 1023 1032 1034 1047 1047 1054 1060 1066 1099 1109 1112 1114 1167 1219 1245 1326 1341 1346 1346 1354 1358 1376 1396 1402 1407 1410 1416 1421 1421 1423 1434 1440 1448 1462 1555 2807 2855 2912 2925 2928 2940 2981 3003 3017 3077 3109 3113 3121 3126 3128 3140 3140 3142 3154 3223", "to_the_nearest_spectators_Å": ["H3–H(l) 2.81", "H20–H(l) 2.96", "H14–H(l) 3.02"]}}, "notes": ["Some of the clean face's values are from a cell of another width.", "The clean face's top is no saddle."], "run_times": ["a search for a fragment's layers with the learned potential PET-MAD (160 atoms): 3,886 s on 16 vCPUs (AMD EPYC).", "anneals by molecular dynamics, and relaxations with a learned potential, and not DFT (126 atoms): 134 s on one shared H100.", "relaxations with a learned potential, and not DFT (126 atoms): 1 s on one shared H100.", "rev-vdW-DF2 relaxation of a slab in our DFT code, 5 runs (126 atoms): 63 to 162 s each on 16 vCPUs (AMD EPYC, Intel Xeon).", "rev-vdW-DF2 single point on a slab in our DFT code, with a search for lower electronic states, 4 runs (126 to 163 atoms): 46 to 737 s each on 16 vCPUs (AMD EPYC, Intel Xeon).", "a search for a fragment's poses with the learned potential PET-MAD (148 atoms): 2,035 s on 16 vCPUs (AMD EPYC).", "a search for a step's saddles with the learned potential PET-MAD, 2 runs (149 to 163 atoms): 6,495 to 6,716 s each on 16 vCPUs (Intel Xeon).", "a search for a fragment's poses among spectators with the learned potential PET-MAD (162 atoms): 736 s on 16 vCPUs (AMD EPYC).", "rev-vdW-DF2 search for a saddle and its ends in our DFT code, with the learned potential PET-MAD choosing the steps (163 atoms): 2,609 s on 16 vCPUs (AMD EPYC).", "r²SCAN+rVV10 single point on a slab in our DFT code, with a search for lower electronic states, 2 runs (126 to 163 atoms): 152 to 268 s each on 16 vCPUs (AMD EPYC).", "optB88-vdW single point on a slab in our DFT code, with a search for lower electronic states, 2 runs (126 to 163 atoms): 50 to 604 s each on 16 vCPUs (Intel Xeon).", "RPBE single point on a slab in our DFT code, with a search for lower electronic states, 2 runs (126 to 163 atoms): 40 to 170 s each on 16 vCPUs (AMD EPYC, Intel Xeon).", "rev-vdW-DF2 relaxation of a held top in our DFT code, with the learned potential PET-MAD choosing the steps (163 atoms): 371 s on 16 vCPUs (Intel Xeon).", "rev-vdW-DF2 force constants of an adsorbate by finite differences in our DFT code, 7 runs (163 atoms): 1,198 to 4,853 s each on 16 vCPUs (AMD EPYC, Intel Xeon)."]}